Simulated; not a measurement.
{"formula": "La2O2Se", "space_group": "P-3m1", "property": "effective masses", "method": {"name": "r²SCAN without spin–orbit coupling or phonons, as the bare bands' conductivity masses, averaged over each edge's carriers at 300 K", "program": "The DFT code and BoltzTraP2 26.3.1", "known_error": "In our tests against HSE06 with spin–orbit coupling, r²SCAN's mean masses were 8% off for the electrons of 12 semiconductors and 13% off for the holes of nine, which were mostly too light."}, "notes": ["A carrier's mass is the harmonic mean over directions.", "The distance to the next band is the least at one k-point, among the states within 0.1 eV of the edge.", "The remaining notes are on the crystal's structure and ground state.", "The gap in r²SCAN is typically 20 to 30% too narrow, by our tests."], "structure": {"cell": {"a": 4.093, "c": 7.172}, "sites": [["La", "2d", "1/3", "2/3", 0.2885], ["O", "2d", "1/3", "2/3", 0.6236], ["Se", "1a", 0, 0, 0]], "relaxed_in": "r²SCAN", "starting_structure": "a measured one from the Crystallography Open Database"}, "values": {"electron_mass_mₑ": 1.0, "electron_masses_by_direction_mₑ": {"in the ab plane": 0.98, "along c": 1.1}, "electron_density_of_states_mass_mₑ": 1.7, "effective_density_of_conduction_states_at_300_K_per_cm3": 5.6e+19, "conduction_bottom_at": "K", "distance_to_the_next_conduction_band_eV": 1.26, "hole_mass_mₑ": 1.2, "hole_masses_by_direction_mₑ": {"in the ab plane": 0.88, "along c": 3.5}, "hole_density_of_states_mass_mₑ": 2.5, "effective_density_of_valence_states_at_300_K_per_cm3": 1e+20, "valence_top_at": "A", "distance_to_the_next_valence_band_eV": 0.0}, "ground_state": {"method": "r²SCAN", "program": "dft", "energy_above_hull_meV_per_atom": 0, "magnetic_order": "none"}, "notes_on_the_results": {"notes": ["Two bands meet at the valence top."]}, "run_times": {"this_property": ["r²SCAN single point with band energies, 6 runs (5 atoms, 144 k-points): from 6 s (bands at 20 k-points) to 17 s (bands at 320 k-points) on 4 vCPUs (Intel Xeon), summing to 76 s.", "BoltzTraP2, band interpolation and Boltzmann transport (5 atoms, 3 bands, 484 irreducible k-points): 35 s on 4 vCPUs (AMD EPYC).", "Together these used 7.4 vCPU-minutes."]}}